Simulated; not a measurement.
{"formula": "YBe3As3", "space_group": "R-3", "property": "relaxed structure and formation energy", "method": {"name": "r²SCAN", "program": "dft", "known_error": "On compounds other than oxides and halides in our tests, it missed measured formation enthalpies by 0.06 eV per atom and volumes by 1.6% on average. Its competing phases and elements may have used any of our builds. Put on one zero, their energies agreed within 0.13 meV per atom in nine of ten, but about one magnetic run in fifty ended in another state."}, "notes": ["A learned potential took the relaxation's first steps, and DFT finished it. No distortion of lower symmetry was looked for, except any that an order of spins or orbitals brings, so the crystal may be unstable against one.", "The hull is built from a list of measured and predicted phases of these elements, in the same method. Most of those were relaxed by a learned potential and then loosely by DFT, which in a few left the potential's cell as it was.", "In our tests the cohesive energies of 22 transition metals missed by 0.4 eV per atom on average, and a compound carries its elements' errors in proportion.", "The formation energy is relative to hcp Y (ferromagnetic in r²SCAN, unlike the real metal; the moments lower that metal by about 40 meV per Y atom), hcp Be and black As (not its usual form).", "Our list of phases has no other structure of this formula, so none was compared."], "caution": "Some of these results are doubtful; see the notes after them.", "values": {"formation_energy_eV_per_atom": -0.658, "energy_above_hull_meV_per_atom": 0, "cohesive_energy_eV_per_atom": 4.1, "band_gap_eV": 0.49, "gap_is_direct": false, "least_direct_gap_eV": 1.18, "density_g_per_cm3": 4.51, "volume_Å3_per_atom": 17.92, "magnetic_order": "none", "dimensions_of_bonding": 3, "is_polar": false, "nearest_neighbours_Å": {"Be–As": 2.29, "Y–As": 2.86}, "neighbours": {"Y": "6 As at 2.86 Å and 6 Be (3 at 3.29 and 3 at 3.32 Å) [YAs₆ octahedron, angles 84 to 96°]", "Be": "4 As at 2.29 to 2.33 Å, 3 Be (2 at 2.74 and 1 at 2.80 Å) and 2 Y at 3.29 and 3.32 Å [BeAs₄ tetrahedron, angles 106 to 114°]", "As": "4 Be at 2.29 to 2.33 Å and 2 Y at 2.86 Å"}, "shortest_distances_of_other_pairs_Å": {"Y–Y": 3.82}, "lowest_mixture_of_other_formulas": [{"formula": "Be3As2", "space_group": "P-42_1m", "share_of_atoms": 0.714, "formation_energy_eV_per_atom": -0.183, "structure_is_from": "our own calculations"}, {"formula": "YAs", "space_group": "Fm-3m", "share_of_atoms": 0.286, "formation_energy_eV_per_atom": -1.816, "structure_is_from": "the Materials Project"}], "energy_above_that_mixture_meV_per_atom": -8}, "structure": {"cell": {"a": 6.623, "c": 19.808}, "sites": [["Y", "6c", 0, 0, 0.1663], ["Be", "18f", 0.0007, 0.3302, 0.9581], ["As", "18f", 0.0009, 0.3292, 0.409]], "relaxed_in": "r²SCAN", "before_relaxation": {"source": "a calculated one from the Alexandria database", "space_group": "R-3", "cell": {"a": 6.646, "c": 19.842}, "sites": [["Y", "6c", 0, 0, 0.1663], ["Be", "18f", 0.0028, 0.3305, 0.9578], ["As", "18f", 0.0008, 0.3267, 0.4092]]}}, "notes_on_the_results": {"notes": ["With a gap as narrow as this crystal's, r²SCAN can put the wrong valley lowest, as it does in Ge.", "Through its 6 As, Y shares edges with 3 Y and 6 Be, and corners with 12 Be. Through its 4 As, Be shares edges with 2 Y and 3 Be, and corners with 4 Y and 6 Be (Be–As–Be 110 to 114°).", "The relaxed crystal is itself among the listed phases, one from Alexandria.", "No moments survive from a start with parallel spins.", "The band gap is indirect, from Γ to the zone-boundary point k = (0.5, 0, 0.5). The least direct gap lies at Γ. Here k is in the reciprocal axes of the conventional cell.", "In r²SCAN, a gap as narrow as this crystal's is often half the real one, or less."]}, "run_times": {"relaxation_and_ground_state": ["The learned potential PET-MAD, first guess at the structure, which DFT may not use (14 atoms): 13 s on 4 vCPUs (AMD EPYC).", "r²SCAN single point, 3 runs (14 atoms): from 10 s (50 k-points, spin-polarised) to 16 s (200 k-points) on 4 vCPUs, summing to 39 s.", "r²SCAN relaxation (14 atoms, 81 k-points, 5 steps): 16 s on 4 vCPUs (Intel Xeon Platinum 8488C).", "r²SCAN single point with band energies, 2 runs (14 atoms, 100 k-points): 16 s (bands at 91 k-points) and 18 s (bands at 25 k-points) on 4 vCPUs (Intel Xeon).", "Together these used 6.8 vCPU-minutes."]}}